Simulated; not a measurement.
{"formula": "LiTaO3", "space_group": "Pnma", "property": "point defect", "of": {"defect": "Ni on Li's site"}, "method": {"name": "r²SCAN supercell at one k-point, searched from several starting structures in PBEsol, relaxed in VASP, given its energies by single points in our DFT code, corrected for its size, and set against HSE06's band edges", "program": "VASP 6.6.1 for the supercells' structures, with our DFT code for their energies, our DFT code for the band edges and the permittivity, and pydefect 0.10.1 for the correction", "known_error": "Twenty-nine levels of Ti to Cu, nearly all in tetrahedral semiconductors, were 0.2 eV from measured ones on average, but both in gaps of over 3.5 eV were 0.8 too high; formation energies were 0.5 eV off for Schottky and Frenkel pairs, nearly all in halides, and a like calculation of neutral oxygen vacancies was 0.8 eV off. All those tests but the oxygen vacancies' had VASP's energies for the supercells, and not our DFT code's. The cells weren't relaxed again in our DFT code, which would usually change the energies only slightly. A capture's relaxation and emission peak are more sensitive to that."}, "notes": ["Charges from +3 to −1 were calculated, in a supercell of 80 atoms whose images lie 9.9 Å apart. There, at one mean-value k-point, away from Γ, VASP relaxed 26 defect structures with PBEsol, and then, with r²SCAN, the best at each charge that the defect held. A relaxation stops, often at its first step in the second functional, once it is predicted to gain under 4 meV more in the first or 8 meV in the second, and that gain is counted. One that runs out of steps may have up to 50 meV left. The size correction (after Kumagai and Oba) uses a static permittivity of 19 to 76 by axis.", "No charge more positive than +3 was calculated, though it may reach one, so a level may be missing, and the formation energy too high. Only the nearest neighbours are listed, so longer bonds may be left out. In such a compound of Ta, HSE06's gap may be too wide as well as too narrow, and the levels' depths err with it. The edges' error also passes into the formation energies of charged states, and of those with a shallow or localised carrier.", "The remaining notes are on the crystal's structure and ground state.", "In a wide-gap oxide of Ti, V, Nb, Ta, Mo or W, the gap in r²SCAN is typically 0 to 15% below the measured edge of absorption, by our tests."], "caution": "Some of these results are doubtful; see the notes after them.", "values": {"host_band_gap_eV": 4.24, "stable_charges": [3, 2, 1, 0], "further_charges_may_be_stable": true, "transition_levels": [{"charges": "+3/+2", "above_valence_band_eV": 1.13, "below_conduction_band_eV": 3.11}, {"charges": "+2/+1", "above_valence_band_eV": 1.61, "below_conduction_band_eV": 2.63}, {"charges": "+1/0", "above_valence_band_eV": 4.04, "below_conduction_band_eV": 0.2}], "formation_energy_with_fermi_level_at_valence_band_top_eV": {"+3": -5.46, "+2": -4.33, "+1": -2.72, "0": 1.32, "-1": 5.85}, "formation_energy_with_fermi_level_in_mid_gap_eV": -0.6, "growth_for_these_energies": {"favours_the_defect": "most", "chemical_potentials_from_elements_at_0_K_eV": {"Ni": 0.0, "Li": -2.4}, "in_equilibrium_with": ["the phases into which the crystal would decompose, in its place", "elemental Ni", "solid Li₃TaO₄ from the Materials Project", "solid LiTa₃O₈ from the Materials Project", "solid NiO from the Materials Project"]}, "unpaired_electrons": {"+3": 0, "+2": 1, "+1": 2, "0": 1}, "capture_of_a_carrier": {"charge_before": 2, "captures": "electron", "zero_phonon_line_eV": 2.63, "relaxation_energy_eV": 1.03, "mean_phonon_energy_meV": 77, "huang_rhys_factor": 13.4, "classical_barrier_to_nonradiative_capture_eV": 0.62, "emission_peak_if_radiative_eV": 1.6, "emission_width_at_300_K_eV": 0.7}}, "structure": {"cell": {"a": 5.076, "b": 8.499, "c": 4.702}, "sites": [["Li", "4a", 0, 0, 0], ["Ta", "4c", 0.0564, 0.25, 0.4431], ["O", "4c", 0.3917, 0.25, 0.6924], ["O", "8d", 0.2022, 0.6023, 0.7068]], "relaxed_in": "r²SCAN", "starting_structure": "a calculated one from the Materials Project"}, "ground_state": {"method": "r²SCAN", "program": "our DFT code", "energy_above_hull_meV_per_atom": 111, "magnetic_order": "none"}, "notes_on_the_results": {"notes": ["Aligned by the mean electrostatic potential, HSE06's valence-band top lies 0.76 eV below r²SCAN's, and its conduction-band bottom 0.32 eV above r²SCAN's, whose gap is 3.16 eV with the supercell's settings. These values leave out spin–orbit coupling, which hardly changes the ground state's gap. Unless it is said below, a deep level stays put while those edges move, so its depth changes by that edge's shift.", "The formation energies and levels are from single points in our DFT code with r²SCAN, at the same k-point, on the structures that VASP relaxed: the perfect cell's and the defect's at charges of +3, +2, +1, 0 and −1. The elements' energies are our DFT code's too, as the chemical potentials are. The structures, the spins, the orbitals that decide which states count and the relaxation that follows a capture are VASP's. So are r²SCAN's own gap and band edges above.", "No negative state was found to be stable in the gap (though the crossing (0/−1) lies only 0.29 eV inside the conduction band).", "At a charge of +1, with two unpaired electrons and 84% of the atoms' spin on one Ni, it has 6 O at 1.98 to 2.13 Å, where Li had 4 O at 1.93 to 2.00 Å. At a charge of 0, with one unpaired electron and 83% of the atoms' spin on one Ni, it has 4 O at 1.95 to 2.01 Å, where Li had 4 O at 1.93 to 2.00 Å. At a charge of +2, with one unpaired electron and 76% of the atoms' spin on one Ni, it has 6 O at 1.85 to 2.12 Å, where Li had 4 O at 1.93 to 2.00 Å. At a charge of +3, it has 6 O at 1.85 to 1.91 Å, where Li had 4 O at 1.93 to 2.00 Å.", "At a charge of −1 it or the atoms near it can rearrange, but the best such structure that was found misses being stable by 0.29 eV where it comes nearest: it has 3 O at 1.83 to 2.10 Å, where Li had 4 O at 1.93 to 2.00 Å (of which 2 O are now 2.49 to 2.59 Å away), and lies 1.1 Å off the site.", "These energies put the crystal 73 meV per atom above its competing phases of other formulas, so it is taken as level with them, which narrows the chemical potentials' range or fixes them.", "At a charge of +2 the defect can capture an electron from the conduction-band bottom, which frees 2.63 eV. The atoms then move, by 2.0 amu^½ Å in mass-weighted distance, and give 1.03 eV to phonons, so the emission peaks at 1.60 eV. Of that relaxation, 0.40 eV is the correction for the cell's size, mostly for the ions' polarisation beyond it. The motion and its forces are only those within the cell. By the forces that set off that motion, the phonons' mean energy is 77 meV, and so the Huang–Rhys factor is 13. That makes the band 0.66 eV wide at half its height in the cold, and 0.70 eV at 300 K. The two states' parabolas cross 0.62 eV up, which is the classical barrier to capture without light. Any error in HSE06's gap passes into these energies. Stiff modes rule the phonons' mean energy, so the Huang–Rhys factor is a lower bound. This isn't the light of a transition within Ni's own d or f shells, which wasn't calculated. In our tests in GaN, this method's emission peaks were 0.15 to 0.9 eV too low.", "Where Ni has a partly filled d or f shell, its levels are less sure, since r²SCAN misplaces such a shell. At a charge of −1 a state with two unpaired electrons lay lowest in PBEsol, but had some of its charge in a band. So the one that was kept, with no unpaired electrons, may be an excited state, and that charge more stable than it seems.", "O₂ is taken as no richer than at 1000 K and 1 bar, and all else is at 0 K. With the Fermi level less than 2.72 eV above the valence-band top its energy is below zero, so it would form until it had pushed the Fermi level back. No growth is in equilibrium with so unstable a crystal. Its own atoms' chemical potentials are on average 0.07 eV higher than those that are used, and one element's may be many times that, which would shift the formation energies, but not the levels.", "The remaining notes are on the crystal's structure and ground state.", "The crystal lies 111 meV per atom above another structure of this formula, a measured one (COD 2101846) in space group R3c."]}, "run_times": {"this_property": ["Our DFT code, r²SCAN single point, 7 runs: from 11 s (20 atoms, 48 k-points) to 43 s (80 atoms, 1 k-point, spin-polarised, charged cell) on 4 vCPUs, summing to 3.4 min.", "Our DFT code, HSE06 single point (20 atoms, 32 k-points): 26 s on 16 vCPUs (AMD EPYC).", "Our DFT code, r²SCAN single point with band energies (20 atoms, 108 k-points, bands at 4 k-points): 16 s on 4 vCPUs (Intel Xeon Platinum 8488C).", "Our DFT code, r²SCAN DFPT Γ-point phonons, permittivity and Born charges with their ground state (20 atoms, 48 k-points, 192-point k-mesh for the field's response in a reduced basis): 4.0 min on 16 vCPUs (AMD EPYC).", "pydefect, finite-size charge corrections, 30 runs: 2 to 3 s each on 4 vCPUs (AMD EPYC), summing to 70 s.", "Its runs, timed or not, include those on the perfect crystal, and any on an element, but not those behind its hull of competing phases."]}}